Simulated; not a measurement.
{"formula": "IrAuZn", "space_group": "P4/nmm", "property": "orbital make-up of the electronic states", "method": {"name": "r²SCAN, with Löwdin's projections of the states", "program": "our DFT code", "known_error": "In our tests on 61 crystals, our DFT code and VASP agreed within 0.05 eV on a centre and 1 point on a share nine times in ten, but another choice of orbitals often changes a share by 10 to 60% of itself, and typically moves a centre by 0.1 eV, or by 0.3 for an early metal's d and 0.7 for a metal's p."}, "notes": ["Our DFT code projects the states on free atoms' orbitals, made orthogonal by Löwdin's method, and our own script averages over energy, so counts and shares are approximate.", "A shell's centre is the mean energy of the middle 80% of its filled states, over all its element's atoms, and its marks are the means around their 10% and 90% points. Its count includes its share of the bonds, so a formally empty shell has one too.", "In our tests against measurement (in arXiv:1505.05245 and arXiv:2007.11150), r²SCAN put the d states of Zn and Cd 1.6 to 3.2 eV too high.", "Energies are from the Fermi level, and states are counted down to −12 eV, or −17 for Zn 3d. A shell may have gaps between its marks, so its centre is a mean and needn't be a level. Weight in a distant band can pull a mark far out, and the centre too.", "Densities of states are of both spins, and are converged to about 5%, except beside narrow peaks and in dips. Those at the Fermi level are averaged over about 0.1 eV, so beside a steep edge they take in its tail.", "The rest of the states lies in shells that aren't named, such as most elements' outer s, or in no orbital, as between the atoms. Most metals' empty p shells aren't projected on, so their neighbours' counts and shares take in part of that weight.", "These states are calculated without spin–orbit coupling, which would split Au 5d and Ir 5d."], "values": {"filled_shells": {"Ir 5d": {"electrons_per_atom": 8.1, "centre_eV": -3.57, "lower_mark_eV": -6.5, "upper_mark_eV": -0.9}, "Au 5d": {"electrons_per_atom": 9.8, "centre_eV": -4.76, "lower_mark_eV": -6.8, "upper_mark_eV": -2.9}, "Zn 3d": {"electrons_per_atom": 10.0, "centre_eV": -7.64, "lower_mark_eV": -8.1, "upper_mark_eV": -6.5}}, "states_at_the_fermi_level_per_eV_per_atom": 0.61, "mean_states_per_eV_per_atom_in_ranges_from_the_fermi_level": {"−1.5 to 0 eV": 0.45, "−0.3 to 0 eV": 0.58, "0 to 0.3 eV": 0.58, "0 to 1.5 eV": 0.41}, "shares_at_the_fermi_level_percent": {"Ir 5d": 75, "Au 5d": 3, "Zn 3d": 1, "the rest": 21}, "states_at_the_fermi_level_per_eV_per_atom_of_its_element": {"Ir 5d": 1.38, "Au 5d": 0.055, "Zn 3d": 0.016}}, "structure": {"origin_choice": 2, "cell": {"a": 2.775, "c": 11.774}, "sites": [["Ir", "2c", 0.25, 0.25, 0.0769], ["Au", "2c", 0.25, 0.25, 0.3992], ["Zn", "2c", 0.25, 0.25, 0.768]], "relaxed_in": "r²SCAN", "starting_structure": "a calculated one from the Alexandria database"}, "ground_state": {"method": "r²SCAN", "program": "our DFT code", "energy_above_hull_meV_per_atom": 26, "magnetic_order": "none"}, "notes_on_the_results": {"notes": ["Within 1.5 eV of the Fermi level the density of states, per eV and atom and averaged over about 0.1 eV, is highest (0.65) at +0.35 eV. It stays above half of that from −0.47 to +0.68 eV. Within 1.5 eV of the Fermi level it is lowest (0.26) at −0.65 eV."]}, "run_times": {"this_property": ["Our DFT code, r²SCAN single point with density of states (6 atoms, 507 k-points, 3,456-point k-mesh for the density of states): 30 s on 4 vCPUs (AMD EPYC)."]}}